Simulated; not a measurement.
{"formula": "Zn2SnO4", "space_group": "P4_122", "property": "a dopant's or impurity's charge states, levels and formation energy", "of": {"defect": "Sb on Sn's site"}, "series": ["Guests on Sn's site in Zn2SnO4 (P4_122)", "Sb on Sn's site in different crystals"], "results": {"r²SCAN": {"method": {"name": "r²SCAN supercell at one k-point, searched from several starting structures in PBEsol, corrected for its size, and set against HSE06's band edges, with the energies of the states that are stable or nearly so from a larger supercell of 280 atoms", "program": "VASP 6.6.1 for the supercells and the alignment of the band edges, and our DFT code for the host's permittivities, gap in HSE06 and competing phases, with our own scripts for the search, the relaxations and the size correction", "known_error": "As it's run here, 16 levels of single donors were 0.12 eV from measured ones on average, or 39% of their mean depth. It gave no value for 4 more, which may be the harder ones. The tests of the method as it's run here weren't blind: the calculation, and our rules for which values count, were refined after results on those cases had been seen, though nothing was fitted to them. With earlier builds and no larger supercell, a blind test missed our pass mark on 20 donors, whose depths were 0.15 eV from measured ones on average (75% of the mean depth). Formation energies were checked only for 8 interstitial 3d metals in Si, and were 0.43 eV (16%) from measured ones on average, and mostly too low.", "formation_energies": "They are VASP's, all raised by 0.14 eV, which is our DFT code's difference from it on single points at a charge of +1, each with its own elements. That is because VASP's PAW files here are lighter."}, "values": {"host_band_gap_in_HSE06_eV": 3.27, "stable_charges": [1, 0], "further_charges_may_be_stable": true, "transition_levels": [{"charges": "+1/0", "rests_on": "a hydrogen-like model with r²SCAN's band mass", "above_valence_band_eV": 3.24, "below_conduction_band_eV": 0.03, "kind": "shallow donor"}], "formation_energy_with_fermi_level_at_valence_band_top_eV": {"+1": -2.77, "0": 0.47}, "formation_energy_with_fermi_level_in_mid_gap_eV": -1.14, "growth_for_these_energies": {"favours_the_defect": "most", "chemical_potentials_from_elements_at_0_K_eV": {"Sb": -0.35, "Sn": -1.36}, "in_equilibrium_with": ["the phases into which the crystal would decompose, in its place", "solid ZnSb₂O₄ from the Materials Project", "solid ZnO from the Materials Project", "solid Zn₇Sb₂O₁₂", "solid SnO₂ from the Materials Project"]}}, "bader_charges": {"method": "Bader's partition of r²SCAN's density in our DFT code, on VASP's structures and spins, in units of e. They are usually much smaller than formal charges.", "by_the_cell's_charge": {"+1": {"guest": 3.04, "atom_that_it_replaces": 2.53, "nearest_neighbours": [{"element": "O", "count": 6, "mean_charge": -1.3, "in_the_perfect_crystal": -1.31}]}}}, "second_code": {"method": "Our DFT code repeated the stable states in r²SCAN as single points on VASP's structures and spins, with its own PAW files and its own energies of the elements. It then searched each for a lower electronic state, with the spin free and the atoms held. The structures, the band edges, any change in a larger supercell and any hydrogen-like estimate are taken from the first calculation, so those aren't checked.", "formation_energy_from_the_elements_in_mid_gap": {"VASP_eV": -0.27, "dft_eV": -0.13, "difference_as_percent": 51.3}, "search_by_charge": {"+1": "It found no state more than 0.05 eV lower."}}}, "HSE06": {"method": {"name": "HSE06 supercell at one k-point, with the atoms relaxed from where r²SCAN left them after a search in PBEsol, and corrected for its size, with r²SCAN's changes of energy in a larger supercell of 280 atoms", "program": "Our DFT code, after the semilocal runs in VASP 6.6.1, with our own scripts for the search, the relaxations and the size correction", "known_error": "As it's run here, 19 levels of single donors were 0.10 eV from measured ones on average, or 32% of their mean depth. It gave no value for 1 more, which may be the harder ones. The tests of the method as it's run here weren't blind: the calculation, and our rules for which values count, were refined after results on those cases had been seen, though nothing was fitted to them. With an earlier build of VASP, no larger supercell and the atoms held, a blind test missed our pass mark on 20 donors, whose depths were 0.13 eV from measured ones on average (59% of the mean depth)."}, "values": {"host_band_gap_eV": 3.31, "stable_charges": [1, 0], "further_charges_may_be_stable": true, "transition_levels": [{"charges": "+1/0", "rests_on": "a hydrogen-like model with r²SCAN's band mass", "above_valence_band_eV": 3.28, "below_conduction_band_eV": 0.03, "kind": "shallow donor"}]}}, "DD-RSH-CAM": {"method": {"name": "DD-RSH-CAM supercell at one k-point, with the atoms relaxed from where r²SCAN left them after a search in PBEsol, and corrected for its size, with r²SCAN's changes of energy in a larger supercell of 280 atoms", "program": "Our DFT code, after the semilocal runs in VASP 6.6.1, with our own scripts for the search, the relaxations and the size correction", "known_error": "As it's run here, 20 levels of single donors were 0.15 eV from measured ones on average, or 50% of their mean depth, and mostly too deep. The tests of the method as it's run here weren't blind: the calculation, and our rules for which values count, were refined after results on those cases had been seen, though nothing was fitted to them. With an earlier build of VASP, no larger supercell and the atoms held, a blind test missed our pass mark on 17 donors, whose depths were 0.19 eV from measured ones on average (79% of the mean depth)."}, "values": {"host_band_gap_eV": 4.78, "stable_charges": [1, 0], "further_charges_may_be_stable": true, "transition_levels": [{"charges": "+1/0", "rests_on": "a hydrogen-like model with r²SCAN's band mass", "above_valence_band_eV": 4.75, "below_conduction_band_eV": 0.03, "kind": "shallow donor"}]}}}, "agreement": "The functionals r²SCAN, HSE06 and DD-RSH-CAM agree that this defect can turn positive (a donor level), and that it is stable at a charge of +1 and 0. A level counts here however deep it is, and needn't dope the crystal. Further charges may be stable in each. The one level that can be compared is (+1/0): r²SCAN, HSE06 and DD-RSH-CAM make it shallow by the same hydrogen-like model, and differ by under 1% of the gap. These results aren't independent: the hybrids start from r²SCAN's structures and spins, or from each other's, and try no other charge, and r²SCAN takes HSE06's band edges.", "formation_energy_from_the_elements_in_mid_gap": {"about": "The guest comes from its element at 0 K, and any atom that it replaces returns to its own, so no compound limits their chemical potentials. The Fermi level is in the middle of HSE06's gap, and each method has its own lowest charge there. The elements have r²SCAN's structures and magnetic orders in each method, but for weak moments and moves worth under 0.05 eV, and any change that r²SCAN found in a larger supercell is added in each. Unless it's noted otherwise, the r²SCAN and rev-vdW-DF2 values are VASP's, shifted by our DFT code's difference from it on single points in r²SCAN. The HSE06 value comes from the same code and supercells as its levels, with no dispersion forces. The rev-vdW-DF2 value comes from single points in VASP on r²SCAN's structures and spins, at each charge within 0.5 eV of the lowest in r²SCAN. HSE06's and rev-vdW-DF2's formation energies haven't been checked against measurements.", "r²SCAN": {"program": "VASP, shifted towards our DFT code", "charge": 1, "energy_eV": -0.13}, "HSE06": {"program": "our DFT code", "charge": 1, "energy_eV": -0.23, "by_charge_with_fermi_level_at_valence_band_top_eV": {"+1": -1.89}}, "rev-vdW-DF2": {"program": "VASP, shifted towards our DFT code", "charge": 1, "energy_eV": -0.02}, "agreement": {"on_the_sign": "too near zero to tell", "spread_eV": 0.21, "spread_as_percent_of_the_mean_size": 166}}, "explaining_quantities": {"about": "These are for the first supercell, and the charges that came out stable, except those whose energy is only an estimate. Each functional relaxes from the last one's structure, and stops once it's predicted to gain under 8 meV more (16 in r²SCAN, after its first step), so distances may be a few hundredths of an Å off its own minimum, or still the last one's. One k-point can split bonds that should be equal, by as much as 6% for a soft centre in a narrow gap, and so a splitting of that size doesn't show a real distortion. A guest's move off its site may be false too. Orbitals are Kohn–Sham ones at the supercell's one k-point, which misses the band edges, and count from that functional's own valence-band top with no correction for the cell's charge, so they aren't transition levels. The nearest atoms needn't all be bonded.", "host_band_edges_on_r²SCAN's_structure_with_the_mean_potentials_aligned": {"r²SCAN": {"valence_band_top_eV": 0.0, "conduction_band_bottom_eV": 2.01}, "HSE06": {"valence_band_top_eV": -0.96, "conduction_band_bottom_eV": 2.31}}, "host_static_permittivity_in_r²SCAN_principal_values": [10.9, 10.9, 10.9], "r²SCAN": {"moments_and_shares": "within VASP's atomic spheres", "nearest_atoms_of_the_replaced_atom_Å": {"O": [2.04, 2.04, 2.08, 2.08, 2.11, 2.11]}, "by_charge": {"+1": {"nearest_atoms_Å": {"O": [1.96, 1.96, 2.0, 2.0, 2.03, 2.03]}, "guest_off_its_site_Å": 0.02, "largest_move_of_a_host_atom_Å": 0.1, "the_cell's_moment_μB": 0, "highest_filled_orbital": {"eV": -0.09, "percent_on_the_guest": 0}, "lowest_empty_orbital": {"eV": 2.61, "percent_on_the_guest": 2}}}}, "HSE06": {"moments_and_shares": "Hirshfeld's and Voronoi's, in our DFT code", "nearest_atoms_of_the_replaced_atom_Å": {"O": [2.03, 2.03, 2.07, 2.07, 2.1, 2.1]}, "by_charge": {"+1": {"nearest_atoms_Å": {"O": [1.96, 1.96, 2.0, 2.0, 2.03, 2.03]}, "guest_off_its_site_Å": 0.02, "largest_move_of_a_host_atom_Å": 0.08, "the_cell's_moment_μB": 0, "highest_filled_orbital": {"eV": -0.07, "percent_on_the_guest": 0}, "lowest_empty_orbital": {"eV": 3.92, "percent_on_the_guest": 2}}}}, "DD-RSH-CAM": {"moments_and_shares": "Hirshfeld's and Voronoi's, in our DFT code", "nearest_atoms_of_the_replaced_atom_Å": {"O": [2.01, 2.02, 2.06, 2.06, 2.09, 2.09]}, "by_charge": {"+1": {"nearest_atoms_Å": {"O": [1.95, 1.95, 1.98, 1.98, 2.01, 2.01]}, "guest_off_its_site_Å": 0.02, "largest_move_of_a_host_atom_Å": 0.09, "the_cell's_moment_μB": 0, "highest_filled_orbital": {"eV": -0.05, "percent_on_the_guest": 0}, "lowest_empty_orbital": {"eV": 5.42, "percent_on_the_guest": 2}}}}}, "structure": {"host": {"relaxed_in": "r²SCAN", "relaxed_by": "our DFT code", "cell": {"a": 6.133, "c": 8.615}, "sites": [["Zn", "4a", 0, 0.225, 0], ["Zn", "4c", 0.2538, 0.2538, 0.375], ["Sn", "4b", 0.5, 0.2339, 0], ["O", "8d", 0.0103, 0.2554, 0.7561], ["O", "8d", 0.2574, 0.4776, 0.9901]], "starting_structure": "a calculated one from the Alexandria database"}, "defect_in_r²SCAN": {"supercell_vectors_Å": [[6.133, 6.133, -8.615], [6.133, -6.133, -8.615], [-6.133, 6.133, -8.615]], "the_16_nearest_atoms_from_the_guest_by_charge_Å": {"+1": [["O", -1.43, -1.34, -0.02], ["O", 1.44, -1.34, 0.03], ["O", -0.09, 0.12, -1.99], ["O", 0.11, 0.12, 2.0], ["O", -1.42, 1.44, -0.07], ["O", 1.43, 1.44, 0.07], ["Zn", -3.08, -0.08, 0.0], ["Zn", 3.1, -0.08, 0.01], ["Zn", -1.69, -1.46, -2.16], ["Zn", 1.7, -1.47, 2.18], ["Sn", -1.63, 1.62, -2.16], ["Sn", 1.64, 1.62, 2.17], ["Zn", -1.49, -3.03, 1.1], ["Zn", 1.51, -3.03, -1.09], ["Zn", -1.54, 0.11, 3.25], ["Zn", 1.55, 0.11, -3.25]]}}}, "notes": {"on all the methods": ["Charges from +1 to −1 were calculated, in a supercell of 112 atoms whose images lie 12.2 Å apart. There, at one mean-value k-point, away from Γ, VASP relaxed 18 defect structures with PBEsol, and then, with r²SCAN, the best at each charge that the defect held. A relaxation stops, often at its first step in the second functional, once it is predicted to gain under 4 meV more in the first or 8 meV in the second (16 after its first step), and that gain is counted. One that runs out of steps may have up to 50 meV left. The size correction (after Kumagai and Oba) uses a static permittivity of 10.9. Of the structures in PBEsol, 4 began from random distortions, at a charge of +1. Where PBEsol left other forms near the best there, the lowest few were relaxed in r²SCAN too. That stage found no clearly lower state that is counted.", "At a charge of −1 the extra electrons spread widely from each of the search's usual starting structures that settled in PBEsol, whose conduction band lies too low. So four distorted starting structures were relaxed again at a k-point where that band lies 0.85 eV higher. The lowest structure that kept those electrons localised was relaxed in r²SCAN at the usual k-point, but gave no such state there. A DX centre isn't ruled out.", "Only the nearest neighbours are listed, so longer bonds may be left out.", "Every value leaves out spin–orbit coupling, which in r²SCAN hardly changes the host's gap.", "The host was relaxed with its symmetry kept. On a coarser k-mesh that both codes took, VASP's gap with the supercell's PAW files differs from our DFT code's in HSE06 by −0.052 eV (−1.6%), and in DD-RSH-CAM by −0.070 eV (−1.5%). The conduction-band bottom is set by our DFT code's gap, so depths below it from VASP's cells would change by as much against VASP's own.", "DD-RSH-CAM's share of exact exchange comes from the electronic permittivity in r²SCAN, and wasn't made self-consistent. Fitted to the screening in the random-phase approximation on r²SCAN's bands, its inverse range is 1.46 Å⁻¹.", "The search can still miss a lower structure. In 91 settled defects of a random sample, twelve further random starting structures at each charge that they held lowered the least energy at some Fermi level by over 0.1 eV in 11, in r²SCAN's first supercell. The median of those falls was 0.4 eV (17% of the gap), and the largest 1.9 eV. Counting unstable charges too, 27 of 424 states fell by over 0.1 eV. This record's values include no such further random structures.", "To scale any error here, 0.1 eV is 3.1% of this crystal's gap in HSE06. The tests and other runs of ours that the methods' notes cite mostly used earlier builds of the programs."], "on r²SCAN": ["Aligned by the mean electrostatic potential, HSE06's valence-band top lies 0.96 eV below r²SCAN's, and its conduction-band bottom 0.30 eV above r²SCAN's, whose gap is 2.01 eV with the supercell's settings. Unless it is said below, a deep level stays put while those edges move, so its depth changes by that edge's shift.", "With r²SCAN, VASP also relaxed the states that are stable or nearly so in a larger supercell, of 280 atoms whose images lie 16.2 Å apart, and corrected them likewise. That changed their energies by −0.02 eV at +1. The results include those changes, while the structures are the first cell's. Any other charge takes the change of the nearest one that was repeated. Counting from the valence-band top, the first cell alone gave (+1/0) shallow, about 0.028 eV from the conduction-band bottom by a hydrogen-like model.", "The level (+1/0) is shallow: no deeper state of its electron was found by a search that began in PBEsol, and a hydrogen-like model with a calculated band mass of 0.25 free-electron masses binds it by roughly 0.028 eV.", "At a charge of +1, it has 6 O at 1.96 to 2.03 Å, where Sn had 6 O at 2.03 to 2.11 Å.", "These energies put the crystal 7 meV per atom above its competing phases of other formulas, which is within the functional's error, so it is taken as level with them, which narrows the chemical potentials' range or fixes them.", "O₂ is taken as no richer than at 1000 K and 1 bar, and all else is at 0 K. With the Fermi level less than 2.77 eV above the valence-band top its energy is below zero, so it would form until it had pushed the Fermi level back.", "HSE06 often makes so wide a gap too narrow, by a few tenths of an eV or, in the widest, by over 2 eV, so levels may lie further from one edge or both than is given, and one just inside the true gap may be missed. The edges' error also passes into the formation energies of charged states, and of those with a shallow or localised carrier.", "The chemical potentials rest on energies at 0 K in r²SCAN, by our DFT code, of the elements, the host and any competing phases, each relaxed within its symmetry and searched for lower magnetic states in small cells. Those phases were picked from lists of known and predicted crystals by earlier calculations and learned potentials' estimates, so one may have been missed. Unmeasured cells that seem to be only the host with a little of the guest weren't counted."], "on HSE06": ["Our DFT code then relaxed the perfect cell and two of the defect's structures in HSE06, on the same lattice. The perfect cell's atoms moved by up to 0.02 Å, which gained 0.13 eV, and the defect's structures were given the same moves beforehand. The valence-band top and the gap of 3.31 eV are HSE06's by our DFT code for the crystal's own cell, whose atoms were relaxed likewise, but on a k-mesh and with its symmetry kept. That widened the gap by 0.04 eV.", "At each structure's end our DFT code searched for a lower electronic state, with the net spin free. The atoms were held in that search, so it can miss a state that is lower only once they have moved. For the states that count it found none more than 0.03 eV lower.", "With r²SCAN, VASP also relaxed the states that are stable or nearly so in a larger supercell, of 280 atoms whose images lie 16.2 Å apart, and corrected them likewise. That changed their energies by −0.02 eV at +1. HSE06 wasn't run in that cell, and its energies at those charges are given the same changes. Any other charge takes the change of the nearest one that was repeated.", "As the Fermi level rises through the gap, the defect's charge goes from +1 to 0. (+1/0) is shallow: no deeper state of its electron was found, and a hydrogen-like model with a calculated band mass of 0.25 free-electron masses binds it by roughly 0.028 eV. No negative state was found to be stable in the gap.", "Counting from the valence-band top, the study from r²SCAN's energies, in HSE06's gap of 3.27 eV on r²SCAN's structure, has (+1/0) shallow, about 0.028 eV from the conduction-band bottom by a hydrogen-like model.", "At a charge of +1, it has 6 O at 1.96 to 2.03 Å, where Sn had 6 O at 2.02 to 2.10 Å.", "In HSE06 some of the charge is in a band at a charge of 0, so that state is left out.", "The defect's own relaxation in HSE06 gained 0.02 eV at +1.", "These further numbers aren't settled. A state at a charge of 0 isn't counted, since some of the charge is in a band. If it is counted, then by HSE06's own states, at +1 and 0, (+1/0) lies 0.39 eV inside the conduction band. The energy of so spread an electron depends on the cell. At its one k-point, the perfect crystal's lowest empty level lies 0.71 eV above the conduction-band bottom, and the electron gains up to 0.10 eV by exchange with itself.", "A shallow level's depth isn't the hybrid's own, since the model takes the mass and permittivity that the study in r²SCAN used. HSE06 often makes so wide a gap too narrow, by a few tenths of an eV or, in the widest, by over 2 eV, so levels may lie further from one edge or both than is given, and one just inside the true gap may be missed."], "on DD-RSH-CAM": ["Our DFT code then relaxed the perfect cell and two of the defect's structures in DD-RSH-CAM, on the same lattice. The perfect cell's atoms moved by up to 0.04 Å, which gained 0.55 eV, and the defect's structures were given the same moves beforehand. The valence-band top and the gap of 4.78 eV are DD-RSH-CAM's by our DFT code for the crystal's own cell, whose atoms were relaxed likewise, but on a k-mesh and with its symmetry kept. That widened the gap by 0.08 eV. DD-RSH-CAM's share of exact exchange falls from 100% at short range to 24% at long range, which is the inverse of the crystal's electronic permittivity, and is half way between at 0.3 Å.", "At each structure's end our DFT code searched for a lower electronic state, with the net spin free. The atoms were held in that search, so it can miss a state that is lower only once they have moved. For the states that count it found none more than 0.03 eV lower.", "With r²SCAN, VASP also relaxed the states that are stable or nearly so in a larger supercell, of 280 atoms whose images lie 16.2 Å apart, and corrected them likewise. That changed their energies by −0.02 eV at +1. DD-RSH-CAM wasn't run in that cell, and its energies at those charges are given the same changes. Any other charge takes the change of the nearest one that was repeated.", "As the Fermi level rises through the gap, the defect's charge goes from +1 to 0. (+1/0) is shallow: no deeper state of its electron was found, and a hydrogen-like model with a calculated band mass of 0.25 free-electron masses binds it by roughly 0.028 eV. No negative state was found to be stable in the gap.", "Counting from the valence-band top, the study from r²SCAN's energies, in HSE06's gap of 3.3 eV, has (+1/0) shallow, about 0.028 eV from the conduction-band bottom by a hydrogen-like model.", "At a charge of +1, it has 6 O at 1.95 to 2.01 Å, where Sn had 6 O at 2.01 to 2.09 Å.", "In DD-RSH-CAM some of the charge is in a band at a charge of 0, so that state is left out.", "The defect's own relaxation in DD-RSH-CAM gained 0.02 eV at +1.", "These further numbers aren't settled. A state at a charge of 0 isn't counted, since some of the charge is in a band. If it is counted, then by DD-RSH-CAM's own states, at +1 and 0, (+1/0) lies 0.12 eV inside the conduction band. The energy of so spread an electron depends on the cell. At its one k-point, the perfect crystal's lowest empty level lies 0.74 eV above the conduction-band bottom, and the electron gains up to 0.40 eV by exchange with itself.", "A shallow level's depth isn't the hybrid's own, since the model takes the mass and permittivity that the study in r²SCAN used. In our tests on oxides of Zn, Cd or main-group metals, DD-RSH-CAM's gap was usually wider than the measured one, in nine of them by 0.7 eV on average. So this gap may be too wide, and levels may lie nearer one edge or both than is given."]}, "run_times": ["HSE06 single point, with a search for lower states, in our DFT code (112 atoms): 18 s on one H100.", "HSE06 relaxation, with a search for lower states, in our DFT code (112 atoms): 21 s on one H200.", "HSE06 band edges of the host in our DFT code (28 atoms): 30 s on 16 vCPUs (AMD EPYC).", "HSE06 relaxation of the host's own cell in our DFT code (28 atoms): 87 s on 8 vCPUs (AMD EPYC).", "HSE06 band edges of the host in our DFT code (28 atoms): 61 s on 8 vCPUs (AMD EPYC).", "HSE06 relaxation, with a search for lower states, in our DFT code, 2 runs (112 atoms): 705 to 908 s each on 16 vCPUs (AMD EPYC, Intel Xeon).", "DD-RSH-CAM single point, with a search for lower states, in our DFT code (112 atoms): 419 s on 16 vCPUs (AMD EPYC).", "DD-RSH-CAM relaxation, with a search for lower states, in our DFT code, 3 runs (112 atoms): 544 to 1,771 s each on 16 vCPUs (AMD EPYC, Intel Xeon).", "DD-RSH-CAM band edges of the host in our DFT code (28 atoms): 41 s on 16 vCPUs (AMD EPYC).", "DD-RSH-CAM relaxation of the host's own cell in our DFT code (28 atoms): 169 s on 8 vCPUs (Intel Xeon).", "DD-RSH-CAM band edges of the host in our DFT code (28 atoms): 123 s on 8 vCPUs (AMD EPYC).", "HSE06 single point of a reference in our DFT code, 2 runs (2 atoms): 22 to 36 s each on 8 vCPUs (AMD EPYC).", "r²SCAN single point, with a search for lower states, in our DFT code, 2 runs (112 atoms): 58 to 63 s each on 16 vCPUs (AMD EPYC, Intel Xeon).", "r²SCAN single point of a reference in our DFT code, 2 runs (2 atoms): 3 to 5 s each on 8 vCPUs (AMD EPYC)."]}